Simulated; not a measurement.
{"formula": "CaAl2O4", "space_group": "Pnma", "property": "relaxed structure and formation energy", "method": {"name": "r²SCAN", "program": "dft", "known_error": "On oxides and halides in our tests, it missed measured formation enthalpies by 0.07 eV per atom and volumes by 1% on average. Its competing phases and elements may have used any of our builds. Put on one zero, their energies agreed within 0.13 meV per atom in nine of ten, but about one magnetic run in fifty ended in another state."}, "notes": ["A learned potential took the relaxation's first steps, and DFT finished it. No distortion of lower symmetry was looked for, except any that an order of spins or orbitals brings, so the crystal may be unstable against one.", "The hull is built from a list of measured and predicted phases of these elements, in the same method. Most of those were relaxed by a learned potential and then loosely by DFT, which in a few left the potential's cell as it was.", "A label such as Al1 counts that element's sites, in the structure's order.", "The measured crystal that matches it was made under high pressure, and may be only metastable at normal pressure.", "The formation energy is relative to fcc Ca, fcc Al and O₂ molecules.", "A real form can lie above another if it is made at high pressure or temperature. DFT can also misrank two forms, as r²SCAN puts rutile above anatase, and hcp Co above bcc.", "The gap in r²SCAN is typically 20 to 30% too narrow, by our tests."], "structure": {"cell": {"a": 8.907, "b": 2.867, "c": 10.314}, "sites": [["Ca", "4c", 0.2421, 0.25, 0.1559], ["Al", "4c", 0.0617, 0.25, 0.3891], ["Al", "4c", 0.0814, 0.25, 0.8973], ["O", "4c", 0.0774, 0.25, 0.5719], ["O", "4c", 0.2968, 0.25, 0.8466], ["O", "4c", 0.3857, 0.25, 0.5196], ["O", "4c", 0.4738, 0.25, 0.2845]], "relaxed_in": "r²SCAN", "before_relaxation": {"source": "a measured one from the Crystallography Open Database", "space_group": "Pnma", "cell": {"a": 8.92, "b": 2.871, "c": 10.316}, "sites": [["Ca", "4c", 0.2424, 0.25, 0.1561], ["Al", "4c", 0.0628, 0.25, 0.3901], ["Al", "4c", 0.0817, 0.25, 0.8973], ["O", "4c", 0.0774, 0.25, 0.5706], ["O", "4c", 0.2966, 0.25, 0.8461], ["O", "4c", 0.3846, 0.25, 0.5188], ["O", "4c", 0.4727, 0.25, 0.2851]]}}, "values": {"formation_energy_eV_per_atom": -3.295, "energy_above_hull_meV_per_atom": 32, "cohesive_energy_eV_per_atom": 6.24, "band_gap_eV": 5.47, "gap_is_direct": true, "least_direct_gap_eV": 5.47, "density_g_per_cm3": 3.99, "volume_Å3_per_atom": 9.41, "magnetic_order": "none", "dimensions_of_bonding": 3, "is_polar": false, "nearest_neighbours_Å": {"Al–O": 1.89, "Ca–O": 2.31}, "neighbours": {"Ca": "8 O at 2.31 to 2.47 Å [1 more O at 3.23 Å]", "Al1 and Al2": "6 O at 1.89 to 1.99 Å [AlO₆ octahedron, angles 81 to 100°]", "O1, O3 and O4": "3 Al at 1.89 to 1.95 Å and 2 Ca at 2.31 to 2.47 Å", "O2": "3 Al (2 at 1.96 and 1 at 1.99 Å) and 2 Ca at 2.46 Å"}, "shortest_distances_of_other_pairs_Å": {"Ca–Ca": 2.87, "Al–Al": 2.87, "Ca–Al": 2.88}, "lowest_mixture_of_other_formulas": [{"formula": "Ca5Al6O14", "space_group": "Cmc2_1", "share_of_atoms": 0.51, "formation_energy_eV_per_atom": -3.314, "structure_is_from": "the Materials Project"}, {"formula": "CaAl4O7", "space_group": "C2/c", "share_of_atoms": 0.49, "formation_energy_eV_per_atom": -3.317, "structure_is_from": "the Materials Project"}], "energy_above_that_mixture_meV_per_atom": 20}, "measured": ["Measured at an unlisted temperature: a = 8.920 Å, b = 2.871 Å and c = 10.316 Å (Lazic et al., Solid State Sciences 8, 589, 2006; COD 1528680). That crystal was made under high pressure. The relaxed volume is 0.3% smaller. In the measured cell, the relaxed fractional coordinates put every atom within 0.02 Å of its measured place.", "Measured on CaAl2O4 (P21/c): density 2.98 g/cm³.", "Measured on CaAl2O4 (phase not stated): density 2.981 g/cm³ (298 K, monoclinic).", "Measured on CaAl2O4 (monoclinic, P21/c): density 2.98 g/cm³ (298 K).", "Measured on CaAl2O4 (P21/c): formation enthalpy -2320 kJ/mol (298 K, thermochemical tables).", "Measured on CaAl2O4 (P21/c): formation enthalpy -2326.3 kJ/mol (298.15 K).", "Measured on CaAl2O4 (P21/c): volume 12.76 Å³/atom (diffraction).", "Measured on CaAl2O4 (P21/c): volume 12.73 Å³/atom (diffraction)."], "notes_on_the_results": {"notes": ["Through its 8 O, Ca shares faces with 2 Ca and 2 Al, edges with 5 Al, and corners with 2 Ca and 8 Al. Through its 6 O, Al1 shares faces with 2 Ca, edges with 4 Al, and corners with 6 Ca and 4 Al (Al–O–Al 124 to 131°). Through its 6 O, Al2 shares edges with 5 Ca and 4 Al, and corners with 2 Ca and 4 Al (Al–O–Al 124 to 131°).", "The crystal lies 32 meV per atom above another structure of this formula, one from the Materials Project in space group P2_1/m. That structure has a formation energy of −3.327 eV per atom and 10.3 Å³ per atom, and is listed with 14 atoms in its primitive cell. On its own mesh of k-points, that structure's gap is 5.7 eV in r²SCAN. The Materials Project or the COD lists a sample in that space group.", "The relaxed crystal is itself among the listed phases, one from the Materials Project, and the Materials Project or the COD lists a sample in its space group.", "No moments survive from a start with parallel spins.", "The band gap is direct, at Γ."]}, "run_times": {"relaxation_and_ground_state": ["The learned potential PET-MAD, first guess at the structure, which DFT may not use (28 atoms): 11 s on 4 vCPUs (AMD EPYC).", "r²SCAN single point (28 atoms, 40 k-points, spin-polarised): 22 s on 4 vCPUs (AMD EPYC).", "r²SCAN single point (28 atoms, 162 k-points): 11 s on 16 vCPUs (AMD EPYC).", "r²SCAN relaxation (28 atoms, 40 k-points, 4 steps): 9 s on 16 vCPUs (AMD EPYC).", "r²SCAN single point with band energies (28 atoms, 40 k-points, bands at 78 k-points): 12 s on 16 vCPUs (AMD EPYC).", "r²SCAN single point with band energies (28 atoms, 40 k-points, bands at 4 k-points): 32 s on 4 vCPUs (Intel Xeon).", "Together these used 13 vCPU-minutes."]}}